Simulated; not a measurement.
{"formula": "ZnS", "space_group": "P3m1", "property": "Seebeck coefficient against doping and temperature", "of": {"carriers": "electrons"}, "method": {"name": "Boltzmann equation at a constant relaxation time, on r²SCAN's bands with spin–orbit coupling", "program": "The DFT code and BoltzTraP2 26.3.1", "known_error": "In our only tests with gaps over 1 eV in r²SCAN, on three oxides and TiCoSb, whose gaps reach 2.2 eV, it fell short of all 14 measured coefficients, typically by a third. Our checks add no k-points between the lines that a note describes, so a value can occasionally be off by several times what they show, above all where many bands cross near an edge, as in a supercell."}, "notes": ["Each mass is that of one parabolic band with as many electrons and the same conductivity or Seebeck coefficient.", "The values without an axis are for grains of all orientations side by side.", "While one sign of carrier conducts, the coefficient depends on how the relaxation time changes with energy, and not on its length. The second set of values has scattering in proportion to the density of states, which in doped crystals missed measurements by more, nearly always falling short, and sometimes had the wrong sign.", "The highest power factor is sought among the dopings of 10¹⁷ to 10²¹ per cm³ that give the coefficient the carriers' own sign, and leave the Fermi level within 0.5 eV of the gap.", "Doping only moves the Fermi level in the static crystal's bands, which is crude at 10²¹ per cm³. Phonon drag and polarons are left out, and whether the crystal can be so doped or so heated isn't calculated.", "The remaining notes are on the crystal's structure and ground state.", "The gap in r²SCAN is typically 20 to 30% too narrow, by our tests."], "values": {"net_doping_per_cm3": [1e+18, 1e+19, 1e+20, 1e+21], "seebeck_coefficient_microvolt_per_K": {"300 K": [-282, -110, -27, null], "600 K": [-374, -189, -58, null], "900 K": [-431, -240, -87, null]}, "seebeck_coefficient_with_scattering_by_density_of_states_microvolt_per_K": {"300 K": [-239, -77, -12, null], "600 K": [-324, -141, -26, null], "900 K": [-375, -186, -43, null]}, "seebeck_coefficient_by_axis_microvolt_per_K": {"a": {"300 K": [-289, -116, -31, null], "600 K": [-377, -190, -60, null], "900 K": [-432, -240, -88, null]}, "c": {"300 K": [-265, -92, -18, null], "600 K": [-364, -186, null, null], "900 K": [-428, -240, null, null]}}, "conductivity_over_relaxation_time_1e18_per_ohm_m_s": {"300 K": [0.13, 1.2, 9.6, null], "600 K": [0.12, 1.1, 9.4, null], "900 K": [0.11, 1.1, 9.1, null]}, "conductivity_over_relaxation_time_by_axis_1e18_per_ohm_m_s": {"a": {"300 K": [0.13, 1.3, 11, null], "600 K": [0.13, 1.2, 10, null], "900 K": [0.12, 1.2, 10, null]}, "c": {"300 K": [0.12, 0.9, 7.7, null], "600 K": [0.094, 0.86, 7.5, null], "900 K": [0.086, 0.83, null, null]}}, "fermi_level_above_the_conduction_band_bottom_eV": {"300 K": [-0.02, 0.07, 0.35, null], "600 K": [-0.09, 0.05, 0.34, null], "900 K": [-0.19, 0.0, 0.32, null]}, "conductivity_mass_in_electron_masses": {"300 K": [0.22, 0.24, 0.29, null], "600 K": [0.24, 0.25, 0.3, null], "900 K": [0.26, 0.27, 0.31, null]}, "seebeck_mass_in_electron_masses": {"300 K": [0.19, 0.19, 0.19, null], "600 K": [0.2, 0.2, 0.21, null], "900 K": [0.2, 0.21, 0.22, null]}, "highest_power_factor_over_relaxation_time_1e10_W_per_m_K2_s": {"300 K": 1.5, "600 K": 4.4, "900 K": 7.8}, "doping_at_that_power_factor_per_cm3": {"300 K": 5e+18, "600 K": 3e+19, "900 K": 4e+19}, "seebeck_coefficient_at_that_power_factor_microvolt_per_K": {"300 K": -149, "600 K": -122, "900 K": -140}, "gap_of_these_bands_eV": 2.71}, "structure": {"cell": {"a": 3.809, "c": 43.623}, "sites": [["Zn", "1a", 0, 0, 0], ["Zn", "1a", 0, 0, 0.143], ["Zn", "1a", 0, 0, 0.2861], ["Zn", "1a", 0, 0, 0.4291], ["Zn", "1a", 0, 0, 0.6431], ["Zn", "1a", 0, 0, 0.786], ["Zn", "1b", "1/3", "2/3", 0.0714], ["Zn", "1b", "1/3", "2/3", 0.2145], ["Zn", "1b", "1/3", "2/3", 0.3576], ["Zn", "1b", "1/3", "2/3", 0.5718], ["Zn", "1b", "1/3", "2/3", 0.8573], ["Zn", "1c", "2/3", "1/3", 0.5004], ["Zn", "1c", "2/3", "1/3", 0.7145], ["Zn", "1c", "2/3", "1/3", 0.9287], ["S", "1a", 0, 0, 0.0535], ["S", "1a", 0, 0, 0.1966], ["S", "1a", 0, 0, 0.3396], ["S", "1a", 0, 0, 0.4826], ["S", "1a", 0, 0, 0.6966], ["S", "1a", 0, 0, 0.8395], ["S", "1b", "1/3", "2/3", 0.125], ["S", "1b", "1/3", "2/3", 0.2681], ["S", "1b", "1/3", "2/3", 0.4112], ["S", "1b", "1/3", "2/3", 0.6253], ["S", "1b", "1/3", "2/3", 0.9108], ["S", "1c", "2/3", "1/3", 0.5539], ["S", "1c", "2/3", "1/3", 0.7681], ["S", "1c", "2/3", "1/3", 0.9822]], "relaxed_in": "r²SCAN", "starting_structure": "a calculated one from the Materials Project"}, "ground_state": {"method": "r²SCAN", "program": "dft", "energy_above_hull_meV_per_atom": 0, "magnetic_order": "none"}, "notes_on_the_results": {"notes": ["The bands have a gap of 2.71 eV, against a gap of 2.73 eV without spin–orbit coupling.", "The sums count the calculated bands' states within 1.2 eV of the band edges, with BoltzTraP2's limit on the Fermi function's argument (fd._FD_XMAX) set to 60. For the second set, our script finds the mean squared velocity at each energy in bins of 0.005 meV, on up to eight randomly shifted k-meshes.", "BoltzTraP2 interpolated the bands from 243 k-points that symmetry leaves distinct, and misses further points near the edges by about 2 meV. The crystal's lattice planes lie up to 43.6 Å apart, so each k-point near a band edge was put on a line of 16 across the zone, at right angles to those planes. As a check, the sums were repeated with lines of half as many, and with a Fourier series that is smoother from one line to the next, each time with other random shifts. That changes the given tables of Seebeck coefficients and conductivities by 4% or less, with a coefficient's size taken as at least 86 μV/K and at most 500. Any that it changes by over 5%, or doesn't give, is null, as is an axis's coefficient wherever its conductivity is. So is any mass or power factor that rests on one, or itself changes by over 10%, or whose best doping isn't settled.", "A Seebeck coefficient is also null where the Fermi level would lie over 0.5 eV beyond the gap, which wasn't calculated."]}, "run_times": {"this_property": ["r²SCAN+SOC single point with band energies, 4 runs (28 atoms, 36 k-points): from 23 s to 52 s (both of those: bands at 14 k-points) on 16 vCPUs, summing to 2.8 min.", "r²SCAN+SOC single point with band energies, 2 runs (28 atoms, 36 k-points): 3.1 min (bands at 102 k-points) and 4.8 min (bands at 101 k-points) on 16 vCPUs (Intel Xeon).", "BoltzTraP2, band interpolation and Boltzmann transport, 3 runs (28 atoms, 84 bands): from 2.0 min (127 irreducible k-points) to 8.1 min (243 irreducible k-points) on 4 vCPUs (AMD EPYC), summing to 16 min.", "Together these used 3.9 vCPU-hours."]}}